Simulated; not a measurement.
{"formula": "C9H6AuClN3PS3", "space_group": "P-1", "property": "Bader charges", "method": {"name": "r²SCAN+rVV10, with Bader's analysis of the density", "program": "our DFT code", "known_error": "In our tests on over 100 crystals, our DFT code's and VASP's mean charges of an element differed by 0.01 e in the median, and by about 0.3 e at most, in perchlorates, where our DFT code's match a calculation with all the electrons."}, "notes": ["Sites are numbered by element in the order of the structure's list, and are given only where an element's atoms differ by 0.05 e or more.", "A Bader charge is not an oxidation state: in a salt it's usually smaller, and in an alloy it also counts how the atoms share the space.", "Our own script averages the atoms' charges, and gives any maximum of the density on a bond between two like atoms of a non-metal or metalloid to those atoms.", "The values leave out spin–orbit coupling.", "The remaining notes are on the crystal's structure and ground state.", "In a crystal of molecules, the gap in r²SCAN+rVV10 was typically 35 to 45% narrower than by G₀W₀ in our tests."], "values": {"mean_charges_e": {"Au": 0.13, "C": 0.02, "P": 2.14, "N": -1.25, "H": 0.13, "S": 0.35, "Cl": -0.56}, "charges_of_unlike_sites_e": {"C1": -0.29, "C2": -0.18, "C3": 0.49, "C4": -0.15, "C5": -0.28, "C6": 0.51, "C7": 0.5, "C8": -0.26, "C9": -0.14, "H1": 0.15, "H2": 0.14, "H3": 0.14, "H4": 0.12, "H5": 0.09, "H6": 0.15}, "mean_basin_volumes_Å3": {"Au": 30.2, "C": 11.1, "P": 9.5, "N": 15.8, "H": 6.1, "S": 24.1, "Cl": 31.0}}, "structure": {"cell": {"a": 8.45, "b": 8.598, "c": 9.496, "alpha": 91.24, "beta": 98.21, "gamma": 105.45}, "sites": [["Au", "2i", 0.0584, 0.4833, 0.3034], ["C", "2i", 0.0211, 0.0675, 0.1763], ["C", "2i", 0.1663, 0.861, 0.1868], ["C", "2i", 0.1772, 0.1128, 0.1392], ["C", "2i", 0.2866, 0.634, 0.0394], ["C", "2i", 0.299, 0.1267, 0.5419], ["C", "2i", 0.335, 0.4843, 0.8687], ["C", "2i", 0.3638, 0.2863, 0.5193], ["C", "2i", 0.4108, 0.6329, 0.8257], ["C", "2i", 0.4292, 0.7465, 0.3256], ["P", "2i", 0.2311, 0.6789, 0.2095], ["N", "2i", 0.2584, 0.9954, 0.1455], ["N", "2i", 0.2654, 0.4851, 0.9895], ["N", "2i", 0.4828, 0.6431, 0.4056], ["H", "2i", 0.066, 0.8613, 0.82], ["H", "2i", 0.1815, 0.0455, 0.4944], ["H", "2i", 0.2343, 0.2315, 0.1051], ["H", "2i", 0.304, 0.3581, 0.4488], ["H", "2i", 0.3278, 0.3706, 0.8138], ["H", "2i", 0.4689, 0.6603, 0.7316], ["S", "2i", 0.0246, 0.1274, 0.7781], ["S", "2i", 0.3952, 0.7809, 0.9404], ["S", "2i", 0.4339, 0.0618, 0.6622], ["Cl", "2i", 0.1073, 0.7183, 0.5826]], "relaxed_in": "r²SCAN+rVV10", "starting_structure": "a measured one from the Crystallography Open Database"}, "ground_state": {"method": "r²SCAN+rVV10", "program": "our DFT code", "energy_above_hull_meV_per_atom": 363, "magnetic_order": "none"}, "run_times": {"this_property": ["Our DFT code, r²SCAN+rVV10 single point with Bader charges (48 atoms, 64 k-points): 37 s on 16 vCPUs (AMD EPYC)."]}}